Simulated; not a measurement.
{"formula": "TlHgScBr6", "space_group": "P312", "property": "Bader charges", "method": {"name": "r²SCAN+rVV10, with Bader's analysis of the density", "program": "our DFT code", "known_error": "In our tests on over 100 crystals, our DFT code's and VASP's mean charges of an element differed by 0.01 e in the median, and by about 0.3 e at most, in perchlorates, where our DFT code's match a calculation with all the electrons."}, "notes": ["A Bader charge is not an oxidation state: in a salt it's usually smaller, and in an alloy it also counts how the atoms share the space.", "Our own script averages the atoms' charges, and gives any maximum of the density on a bond between two like atoms of a non-metal or metalloid to those atoms.", "The values leave out spin–orbit coupling.", "The remaining notes are on the crystal's structure and ground state.", "The gap of a halide in r²SCAN+rVV10 is typically 25 to 35% too narrow, by our tests."], "values": {"mean_charges_e": {"Tl": 0.73, "Hg": 0.79, "Sc": 1.93, "Br": -0.58}, "mean_basin_volumes_Å3": {"Tl": 32.6, "Hg": 21.1, "Sc": 10.5, "Br": 38.3}}, "structure": {"cell": {"a": 7.092, "c": 6.895}, "sites": [["Tl", "1a", 0, 0, 0], ["Hg", "1d", "1/3", "2/3", 0.5], ["Sc", "1f", "2/3", "1/3", 0.5], ["Br", "6l", 0.3826, 0.0165, 0.2713]], "relaxed_in": "r²SCAN+rVV10", "starting_structure": "a calculated one from the Alexandria database"}, "ground_state": {"method": "r²SCAN+rVV10", "program": "our DFT code", "energy_above_hull_meV_per_atom": 50, "magnetic_order": "none"}, "notes_on_the_results": {"notes": ["The basins leave out 2% of the cell, where the density is under 0.001 electrons per bohr³."]}, "run_times": {"this_property": ["Our DFT code, r²SCAN+rVV10 single point with Bader charges (9 atoms, 150 k-points): 37 s on 4 vCPUs (Intel Xeon)."]}}